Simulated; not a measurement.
{"formula": "MgNiO3", "space_group": "Pnma", "property": "electronic permittivity and Born charges", "method": {"name": "HSE06 perturbation theory, with the ions held, on the structure from r²SCAN+U (U = 2.4 eV on Ni)", "program": "dft", "known_error": "In our tests of HSE06 on 19 crystals without moments, the electronic permittivity was typically 2% from the measured one, and at worst 35% too low."}, "notes": ["The remaining notes are on the crystal's structure and ground state.", "In a compound of low-spin Fe, Co or Ni without moments, the gap in r²SCAN+U can be too wide as well as too narrow."], "caution": "Some of these results are doubtful; see the notes after them.", "structure": {"cell": {"a": 5.105, "b": 7.073, "c": 4.861}, "sites": [["Mg", "4c", 0.0731, 0.25, 0.4749], ["Ni", "4a", 0, 0, 0], ["O", "4c", 0.4451, 0.25, 0.6305], ["O", "8d", 0.1981, 0.5681, 0.6912]], "relaxed_in": "r²SCAN+U (U = 2.4 eV on Ni)", "starting_structure": "a guess, made by putting other elements into a known structure and scaling its cell"}, "values": {"electronic_permittivity": null, "refractive_index": null, "principal_refractive_indices": null, "birefringence": null, "reflectance_below_the_gap": null, "electronic_polarisability_Å3_per_formula_unit": null, "electronic_permittivity_tensor": null, "born_charges_e": null}, "ground_state": {"method": "r²SCAN+U", "program": "dft", "energy_above_hull_meV_per_atom": 172, "magnetic_order": "none"}, "notes_on_the_results": {"notes": ["The numbers that follow are only as calculated, and are too unsure to count as results. The response to a field didn't converge with the k-points of our usual mesh, and no finer one was run.", "Electronic permittivity ε∞, with the ions held: 11.40 along a, 12.24 along b and 10.05 along c, with a mean of 11.23. Well below the gap and above the vibrations, the mean gives a refractive index of 3.351, and the birefringence is 0.329.", "Born charges in e, as means over directions: Mg +2.05 (principal values +1.73, +2.13 and +2.29), Ni +4.32 (principal values +3.39, +4.09 and +5.47), O1 −2.02 (principal values −4.35, −1.02 and −0.69), O2 −2.18 (principal values −4.43, −1.27 and −0.82).", "Where the gap without exact exchange is narrow or closed, as it is here, HSE06's electronic permittivity can be far off.", "The structure's stability wasn't tested in HSE06. In r²SCAN+U a vibration at Γ is imaginary, at 45i cm⁻¹.", "The remaining notes are on the crystal's structure and ground state.", "Another structure of this formula, one built by analogy with a form of MgMnO₃, in space group R-3, lies 94 meV per atom below the crystal."]}, "run_times": {"this_property": ["HSE06 single point (20 atoms, 54 k-points): 19 s on 16 vCPUs (Intel Xeon).", "HSE06 DFPT permittivity and Born charges with their ground state (20 atoms, 54 k-points): 24 min on 16 vCPUs (Intel Xeon).", "Together these used 6.6 vCPU-hours."]}}